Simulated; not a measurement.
{"material": "amorphous Zr₆₁Ta₃₃Nb₆ oxide", "nominal_atomic_percent": {"Nb": 1.88, "O": 68.7, "Ta": 10.33, "Zr": 19.09}, "how_its_cells_were_made": "The learned potential PET-MAD-S 1.6 cooled 6 melts of about 99 atoms (starting temperature 4100 to 4300 K) at 89 to 94 K/ps, with its pressure corrected to DFT's, to 45% of their starting temperature, and then to 300 K in a few ps. VASP, in r²SCAN+rVV10 without spin, then relaxed each glass's atoms and volume at 0 K. Springs kept the hot anions from pairing. So fast a quench leaves more disorder than a real glass has, and the composition may really crystallise or unmix.", "cell": "Number 2 of 6. One cell's values scatter about the glass's.", "atoms_in_the_cell": {"Nb": 2, "O": 68, "Ta": 10, "Zr": 19}, "structure": {"method": "A learned potential's quench, last relaxed in r²SCAN+rVV10 by our DFT code.", "cubic_cell_side_angstrom": 10.881, "positions_angstrom": {"Nb": [[9.51, 0.76, 3.08], [4.97, 6.35, 4.96]], "O": [[5.91, 9.2, 2.49], [3.15, 0.36, 2.34], [4.78, 9.72, 10.14], [5.19, 7.0, 10.1], [2.55, 3.15, 3.94], [7.96, 7.67, 0.33], [8.96, 9.4, 2.68], [10.2, 2.41, 3.41], [7.76, 7.07, 8.93], [8.27, 4.82, 10.33], [0.7, 7.77, 8.3], [7.45, 1.29, 8.3], [9.52, 2.79, 9.57], [10.05, 0.89, 7.27], [7.72, 0.89, 2.6], [6.03, 4.63, 9.5], [7.58, 10.14, 10.28], [5.15, 0.22, 7.55], [8.07, 7.18, 3.14], [5.69, 3.25, 7.37], [7.65, 3.45, 2.3], [1.65, 7.23, 4.59], [1.75, 5.38, 2.02], [1.21, 5.71, 6.9], [0.59, 7.95, 2.19], [4.56, 1.98, 9.6], [10.21, 8.81, 10.49], [9.48, 5.49, 1.79], [3.01, 3.62, 7.77], [5.23, 2.04, 3.53], [3.23, 5.01, 9.93], [9.26, 6.78, 6.33], [5.61, 8.5, 7.78], [6.27, 4.93, 4.3], [10.8, 3.19, 0.99], [6.54, 5.74, 1.51], [2.52, 7.81, 10.16], [3.99, 4.98, 5.86], [5.48, 0.56, 0.96], [5.02, 3.37, 1.23], [10.7, 0.31, 1.73], [0.5, 4.3, 9.23], [6.01, 6.0, 6.9], [0.43, 3.15, 6.69], [1.52, 0.89, 4.5], [3.34, 6.7, 7.96], [7.39, 1.95, 5.57], [2.85, 9.31, 8.02], [7.06, 2.16, 10.71], [0.85, 9.41, 6.14], [0.33, 0.34, 9.69], [3.32, 8.28, 2.05], [2.01, 2.17, 9.82], [3.94, 7.93, 5.7], [2.28, 2.6, 1.47], [8.62, 4.18, 7.37], [3.98, 10.68, 4.91], [6.44, 7.78, 5.05], [2.36, 10.26, 0.11], [0.0, 6.23, 10.68], [0.64, 4.66, 4.58], [8.36, 9.3, 7.71], [7.04, 10.09, 5.21], [3.98, 6.27, 3.47], [8.89, 4.72, 4.5], [9.69, 0.1, 4.93], [1.81, 0.97, 7.31], [3.91, 2.25, 5.76]], "Ta": [[4.16, 8.25, 9.05], [7.92, 5.15, 3.01], [7.34, 8.95, 3.55], [8.54, 8.78, 9.61], [10.1, 4.45, 10.72], [6.38, 2.15, 1.63], [3.42, 1.33, 3.92], [2.14, 7.04, 2.81], [6.78, 6.12, 10.64], [0.56, 0.29, 5.96]], "Zr": [[4.16, 9.85, 1.26], [2.13, 3.95, 5.84], [8.18, 0.44, 6.6], [10.04, 4.94, 6.14], [1.23, 9.36, 9.48], [7.59, 3.32, 8.81], [0.33, 2.23, 8.57], [3.7, 1.68, 7.75], [0.92, 3.7, 2.79], [5.86, 3.1, 5.32], [9.68, 7.6, 1.55], [7.52, 7.35, 6.95], [4.59, 4.96, 8.06], [1.94, 7.68, 6.52], [5.13, 9.6, 6.08], [3.47, 3.3, 10.86], [6.08, 0.54, 9.74], [1.29, 0.99, 0.58], [1.54, 6.08, 9.2]]}}, "density": {"method": "The volume that VASP's r²SCAN+rVV10 gave after the learned potential's quench.", "known_error": "It was 4% from the measured density (root mean square) in 45 oxide glasses and dense films.", "g_per_cm3": 6.21}, "thermal_conductivity": {"method": "Calculated by the harmonic theory of Allen and Feldman, in r²SCAN+rVV10 without spin, by our plane-wave PAW DFT code. That relaxed the cell's atoms again at its volume, to 0.003 eV/Å, and found its force constants by perturbation theory, at 500 eV and Γ. They were interpolated to 4×4×4 wavevectors, with the long-ranged forces of the Born charges. A mode's diffusivity sums its couplings to the others by the heat flux, and we gave that sum's delta function a Gaussian's standard deviation of 1.1 meV, which is four spacings of the lower half of the modes. The modes have Bose–Einstein statistics, and the structure is frozen at every temperature. Anharmonicity, the long free paths of sound waves, any electrons' heat and a film's interfaces are left out.", "known_error": "It usually reads low, and it failed its check on films. For about 55 bulk oxide glasses at room temperature, it gave a median 0.8 of the measured value, and 0.65 to 1.1 for eight in ten. About a quarter of those were measured as diffusivities, which we multiplied by our own heat capacities. For 19 oxide and nitride films the median was 0.8 too, but that range was 0.5 to 1.6, and it predicted the changes between one laboratory's films no better than assuming none. In–Zn and In–Ga–Zn oxides read 0.45 to 0.75, and no oxide of Hf or Zr could be checked. Other temperatures are nearly unchecked, and the cold values can be much lower still, as Si₃N₄'s was at 100 K.", "cautions": ["Some of these results are doubtful; see the notes after them."], "at_300_k_w_per_m_k": 0.865, "along_x_y_and_z_at_300_k_w_per_m_k": [0.844, 0.906, 0.845], "by_temperature_w_per_m_k": {"100 K": 0.427, "150 K": 0.594, "200 K": 0.715, "250 K": 0.802, "300 K": 0.865, "400 K": 0.945, "500 K": 0.99, "600 K": 1.02}, "notes_on_the_results": {"cautions": ["In this cell, some interpolated modes away from Γ are imaginary, and are left out."]}}, "dielectric_response": {"method": "Perturbation theory in r²SCAN+rVV10 by our DFT code, on a shifted 2×2×2 mesh, with the ions' part from the harmonic modes at Γ. One soft mode can dominate that part in a cell.", "known_error": "These weren't themselves checked against measurements. In 356 oxide cells both constants were a median 2% above those of a method in VASP, whose static constant erred by about 25% against measured oxides. That one was 1.6 to 1.8 times too high for five of nine films with much La or Zr, and only 0.4 to 0.6 of the four highest measured constants, those of Nb₂O₅, SrTa₂O₆, LaLuO₃ and a bismuth borate.", "electronic_dielectric_constant": 4.56, "static_dielectric_constant": 23.7, "mean_born_charges_e": {"Nb": 5.76, "O": -2.56, "Ta": 6.14, "Zr": 5.32}}, "run_times": ["r²SCAN+rVV10 relaxation, perturbation theory with a field and Allen–Feldman sums in our DFT code (99 atoms): 521 s on 16 vCPUs (AMD EPYC)."]}